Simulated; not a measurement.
{"formula": "Li2SbBr6", "space_group": "Pnnm", "property": "magnetic ground state among collinear orders", "method": {"name": "r²SCAN+rVV10", "program": "dft", "known_error": "On oxides and halides that come out as metals without a U in our tests, it told rightly whether a magnet has a net moment or is an antiferromagnet in 25 of 44, and gave moments to 32 of 38 that have no magnetic order. Its competing phases and elements may have used any of our builds. Put on one zero, their energies agreed within 0.13 meV per atom in nine of ten, but about one magnetic run in fifty ended in another state."}, "notes": ["The moments are spins alone, and a site's is that within a sphere whose radius is about 0.4 of its atom's shortest bond.", "A label such as Br1 counts that element's sites, in the structure's order.", "The values with spin–orbit coupling rest on a further run, with no atom moved and the spins started along c. All the others leave it out.", "Without a U, r²SCAN+rVV10 can turn an insulating oxide or halide with moments into a metal.", "r²SCAN+rVV10 can give a metal moments that are too large, or that the real one lacks, and can choose the wrong order."], "caution": "Some of these results are doubtful; see the notes after them.", "values": {"magnetic_order": "antiferromagnetic", "kind_of_order_is_decided_in_this_method": false, "net_moment_μB_per_formula_unit": 0.0, "site_moments_μB": {"Sb": [0.15, -0.15], "Br1": [0.1, -0.1], "Br2": [0.09, -0.09]}, "with_spin_orbit": {"sizes_of_spin_moments_μB": {"Sb": 0.15}}, "without_it_on_the_same_k_points": {"sizes_of_spin_moments_μB": {"Sb": 0.15}}, "list_of_orders": [{"order": "the ground state's order (spins opposed in none of the Sb–Sb pairs at 6.27 Å and half at 7.36 Å)", "energy_meV_per_magnetic_atom": -0.6}, {"order": "spins opposed in all of the Sb–Sb pairs at 6.27 Å and half at 7.36 Å", "energy_meV_per_magnetic_atom": -0.6}, {"order": "parallel spins", "energy_meV_per_magnetic_atom": 0}, {"order": "no moments", "energy_meV_per_magnetic_atom": 3.2}]}, "structure": {"cell": {"a": 6.267, "b": 6.746, "c": 11.482}, "sites": [["Li", "4e", 0, 0, 0.1695], ["Sb", "2c", 0, 0.5, 0], ["Br", "4g", 0.244, 0.1727, 0], ["Br", "8h", 0.242, 0.6765, 0.1651]], "relaxed_in": "r²SCAN+rVV10", "starting_structure": "a calculated one from the Alexandria database"}, "ground_state": {"method": "r²SCAN+rVV10", "program": "dft", "energy_above_hull_meV_per_atom": 17}, "notes_on_the_results": {"notes": ["By their coarse meshes of k-points, the list's energies can be several meV off.", "The magnetic order is undecided, since the lowest states are too close to rank with confidence. One of them has a net moment of 0.9 μB per formula unit, and the values are for another. Spins are parallel out to 3.79 Å, and opposed in half of the Br2–Br2 pairs at 3.82 Å and in none of the Br1–Br1 pairs at 3.84 Å. With its spins parallel, the net moment is 0.94 μB per formula unit, which counts the spin outside the spheres too.", "This is the lowest state found from seven collinear starts. The list's distances and energies, per Sb or Br atom, are from rougher runs with fewer k-points, on the structure relaxed from parallel spins. With the full k-points, and relaxed only where that promised a gain, this state lies 0.6 meV per Sb or Br atom below parallel spins. Relaxing this order promised next to no gain, so its structure is the one to which the parallel start relaxed.", "By the formula's charges, its Sb has a partly filled s shell, so in the real crystal those ions may split into two valences, and have no moments. In our tests the lowest forms of BaBiO₃, SrBiO₃ and BiO₂ had two Bi sites and no moments."]}}